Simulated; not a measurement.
{"formula": "LiYPaSe4", "space_group": "Imma", "property": "electric field gradients and quadrupole couplings", "method": {"name": "r²SCAN+rVV10", "program": "dft", "known_error": "In our tests on 74 crystals, none a known magnet or with a U, 83 quadrupole couplings lay typically 10% from the measured ones, but small ones can be far off, and in four salts with nearly degenerate d orbitals Fe's Mössbauer splittings were mostly 1.6 to 3 times too large."}, "notes": ["The gradients are for atoms at rest. Vzz is the tensor's principal value of largest size. A coupling is the size of eQVzz/h, for the isotope's tabulated quadrupole moment Q (Stone, IAEA, INDC(NDS)-0833, 2021). A site's number counts its element's sites in the structure's order.", "Spin–orbit coupling is left out, which can move the gradients at and beside Pa. In our tests it moved some heavy elements' by next to nothing, and Bi's in Bi₂Se₃ by over half.", "The gradients are those of the magnetic state, whose order, uneven filling of the orbitals or slight distortion can give a site a gradient or an asymmetry that the structure's symmetry forbids. Where it makes a site's atoms differ, the largest is given. An NQR line leaves out the hyperfine field of that order, which would split it.", "The remaining notes are on the crystal's structure and ground state.", "Few compounds of Pa have been made, so a missing competing phase is likelier than usual.", "A partly filled 5f shell has several states in r²SCAN, and a calculation can end in one that is up to 0.1 eV per atom above the lowest, with another gap and another ranking of the magnetic orders.", "r²SCAN puts the filled 5f levels of protactinium too high and the empty ones too low, so the real gap may be much wider than r²SCAN's.", "With spin–orbit coupling a gap in r²SCAN+rVV10 is usually too narrow, so it needn't be nearer the real one than the gap without.", "r²SCAN+rVV10 can choose the wrong magnetic order, or give one to a crystal that really has none."], "caution": "Some of these results are doubtful; see the notes after them.", "values": {"sites": {"Li": {"Vzz_1e21_V_per_m2": -0.031, "asymmetry": 0.6, "Vzz_axis": "along b", "isotope": "7Li", "quadrupole_coupling_size_MHz": 0.03, "highest_NQR_line_MHz": 0.016}, "Y": {"Vzz_1e21_V_per_m2": 1.22, "asymmetry": 0.01}, "Pa": {"Vzz_1e21_V_per_m2": null}, "Se1": {"Vzz_1e21_V_per_m2": -2.16, "asymmetry": 0.68}, "Se2": {"Vzz_1e21_V_per_m2": 1.68, "asymmetry": 0.82}}}, "structure": {"cell": {"a": 8.168, "b": 8.415, "c": 11.617}, "sites": [["Li", "4e", 0, 0.25, 0.6347], ["Y", "4c", 0.25, 0.25, 0.25], ["Pa", "4a", 0, 0, 0], ["Se", "8h", 0, 0.013, 0.2448], ["Se", "8i", 0.2406, 0.25, 0.003]], "relaxed_in": "r²SCAN+rVV10", "starting_structure": "a calculated one from the Alexandria database"}, "ground_state": {"method": "r²SCAN+rVV10", "program": "dft", "energy_above_hull_meV_per_atom": 45, "magnetic_order": "antiferromagnetic"}, "notes_on_the_results": {"notes": ["In 10²¹ V/m², Vzz comes out as −8.98 (asymmetry 0.92) at Pa. That isn't given as a value, since the f shell may be partly filled, and this calculation can't be relied on for which of its orbitals are filled.", "Where the asymmetry is near 1, Vzz's sign and axis say little.", "The remaining notes are on the crystal's structure and ground state.", "The ground state's moments on protactinium are the spins alone, without the orbital moments that spin–orbit coupling brings. The real moments on protactinium, and their order, may be quite different, or they may vanish.", "The ground state's band edges weren't searched for again with spin–orbit coupling, so its gap with that may be too wide."]}, "run_times": {"this_property": ["r²SCAN+rVV10 single point with electric field gradients (28 atoms, 64 k-points, spin-polarised): 3.5 min on 16 vCPUs (Intel Xeon)."]}}